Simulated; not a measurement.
{"material": "amorphous Ge₄₁S₅₉", "nominal_atomic_percent": {"Ge": 41.0, "S": 59.0}, "how_its_cells_were_made": "A learned potential (a NEP) cooled 6 melts of about 100 atoms (starting temperature 1200 K) at 0.7 K/ps, under 0.3 GPa, and another, PET-MAD, annealed them. VASP, in r²SCAN+rVV10 without spin, then relaxed each glass's atoms and volume at 0 K. The melts were cooled under a load, which was chosen to bring six trial glasses near their measured densities. So fast a quench leaves more disorder than a real glass has, and the composition may really crystallise or unmix.", "cell": "Number 4 of 6. One cell's values scatter about the glass's.", "atoms_in_the_cell": {"Ge": 41, "S": 59}, "structure": {"method": "A learned potential's quench, last relaxed in r²SCAN+rVV10 by our DFT code.", "cubic_cell_side_angstrom": 13.48, "positions_angstrom": {"Ge": [[9.29, 1.98, 5.5], [0.23, 8.47, 1.75], [6.16, 8.18, 8.62], [6.01, 2.39, 7.46], [6.45, 6.68, 2.69], [4.22, 7.61, 13.42], [8.18, 11.45, 0.59], [13.41, 7.51, 8.36], [9.59, 6.22, 1.32], [13.46, 4.67, 7.64], [8.72, 9.13, 3.06], [3.11, 12.74, 4.76], [0.83, 10.28, 4.62], [5.82, 2.59, 9.97], [2.97, 6.74, 8.89], [11.03, 11.78, 4.76], [11.75, 11.88, 11.33], [2.29, 1.91, 12.96], [9.11, 0.36, 10.15], [9.29, 9.61, 7.06], [4.24, 13.31, 8.19], [8.85, 6.15, 10.52], [1.89, 10.77, 0.11], [8.53, 3.91, 1.32], [12.14, 7.21, 5.96], [8.81, 5.98, 4.9], [2.35, 2.43, 6.41], [2.01, 4.41, 0.38], [7.62, 3.28, 12.37], [3.48, 13.18, 12.31], [11.96, 1.74, 12.15], [11.24, 12.39, 8.01], [5.3, 5.64, 10.55], [5.36, 10.12, 0.96], [10.37, 8.82, 12.35], [5.99, 0.26, 12.84], [13.33, 4.56, 12.39], [9.23, 0.69, 2.66], [3.5, 10.13, 6.96], [2.77, 5.47, 3.59], [2.52, 2.04, 2.88]], "S": [[3.8, 1.34, 9.75], [1.97, 11.59, 11.53], [11.66, 3.37, 0.1], [9.95, 2.83, 2.83], [1.79, 8.65, 3.6], [0.87, 2.69, 8.04], [7.84, 3.34, 6.67], [4.26, 3.53, 6.38], [7.04, 4.58, 3.02], [5.61, 2.51, 13.21], [12.29, 9.73, 11.51], [1.16, 2.69, 4.56], [12.11, 9.88, 4.39], [2.01, 8.53, 0.01], [8.64, 0.25, 0.54], [0.05, 10.88, 1.24], [10.45, 6.82, 3.3], [7.08, 5.62, 12.17], [1.23, 12.3, 3.75], [8.82, 8.5, 10.84], [11.08, 10.19, 8.21], [1.17, 1.16, 1.4], [5.95, 0.21, 6.87], [1.27, 10.21, 6.83], [9.52, 11.88, 11.11], [9.81, 7.47, 6.75], [8.98, 11.11, 5.41], [7.12, 7.76, 4.54], [5.07, 8.15, 10.53], [10.06, 10.19, 0.68], [4.46, 11.01, 5.14], [3.39, 5.64, 12.47], [10.46, 2.09, 10.47], [7.07, 11.03, 2.5], [9.24, 13.4, 7.97], [7.78, 0.6, 4.29], [12.17, 13.09, 6.13], [6.71, 10.76, 12.6], [3.7, 3.74, 2.08], [11.84, 4.86, 6.16], [7.27, 10.03, 7.98], [7.2, 6.25, 8.59], [1.58, 8.39, 9.63], [4.05, 11.2, 8.86], [12.25, 13.21, 13.05], [6.89, 0.44, 10.47], [0.49, 2.43, 11.37], [11.03, 6.83, 13.15], [3.66, 11.91, 0.99], [12.76, 12.82, 9.56], [12.89, 5.54, 9.59], [1.49, 6.19, 6.9], [7.76, 7.73, 1.17], [1.07, 5.71, 2.07], [2.38, 0.12, 6.82], [10.97, 12.76, 2.79], [4.22, 0.81, 3.69], [4.36, 8.03, 7.07], [4.32, 7.09, 2.34]]}}, "density": {"method": "The volume that VASP's r²SCAN+rVV10 gave after the learned potential's quench.", "known_error": "It was about 4% under the measured density in 32 chalcogenide glasses and films.", "g_per_cm3": 3.3}, "thermal_conductivity": {"method": "Calculated by the harmonic theory of Allen and Feldman, in r²SCAN+rVV10 without spin, by our plane-wave PAW DFT code. That relaxed the cell's atoms again at its volume, to 0.003 eV/Å, and found its force constants by perturbation theory, at 300 eV and Γ. They were interpolated to 4×4×4 wavevectors, with the long-ranged forces of the Born charges. A mode's diffusivity sums its couplings to the others by the heat flux, and we gave that sum's delta function a Gaussian's standard deviation of 0.58 meV, which is four spacings of the lower half of the modes. The modes have Bose–Einstein statistics, and the structure is frozen at every temperature. Anharmonicity, the long free paths of sound waves, any electrons' heat and a film's interfaces are left out.", "known_error": "It usually reads low, and it failed its check on changes. For about 35 chalcogenide glasses and films at room temperature, it gave a median of about 0.75 of the measured value, and 0.6 to 1.15 for eight in ten. Most bulk selenides read about 0.7, as did Ge₂Sb₂Te₅, the best-measured film, while one laboratory's films and two Te-rich glasses mostly read high. It followed the changes among bulk Ge–Ga–Se glasses, but among like tellurides it did worse than assuming none. Other temperatures are unchecked, and many such glasses soften or crystallise below 600 K.", "at_300_k_w_per_m_k": 0.233, "along_x_y_and_z_at_300_k_w_per_m_k": [0.21, 0.261, 0.227], "by_temperature_w_per_m_k": {"100 K": 0.187, "150 K": 0.21, "200 K": 0.222, "250 K": 0.229, "300 K": 0.233, "400 K": 0.237, "500 K": 0.239, "600 K": 0.24}}, "dielectric_response": {"method": "Perturbation theory in r²SCAN+rVV10 by our DFT code, on one shifted k-point, with the ions' part from the harmonic modes at Γ. One soft mode can dominate that part in a cell.", "known_error": "These weren't checked against measurements, and defect levels in a quenched cell's gap can inflate them. In 99 chalcogenide cells the electronic constant was a median 6% above that of a method in VASP, and the static one 9%. In this cell, the program warned that the k-points may be too few for this response.", "electronic_dielectric_constant": 7.35, "static_dielectric_constant": 15.0, "mean_born_charges_e": {"Ge": 2.44, "S": -1.69}}, "run_times": ["r²SCAN+rVV10 relaxation, perturbation theory with a field and Allen–Feldman sums in our DFT code (100 atoms): 520 s on 16 vCPUs (AMD EPYC)."]}